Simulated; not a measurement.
{"formula": "C15H12Ag2N4O6S", "space_group": "P-1", "property": "electric field gradients and quadrupole couplings", "method": {"name": "r²SCAN+rVV10", "program": "dft", "known_error": "In our tests on 74 crystals, 83 quadrupole couplings of various elements lay typically 10% from the measured ones, and within 25% four times in five, though small ones can be far off."}, "notes": ["The gradients are for atoms at rest. Vzz is the tensor's principal value of largest size. A coupling is the size of eQVzz/h, for the isotope's tabulated quadrupole moment Q (Stone, IAEA, INDC(NDS)-0833, 2021). A site's number counts its element's sites in the structure's order.", "Our tests had no ²H, and no ¹⁴N in a molecule. Where water or a CH₃, NH₃ or NH₄ group turns, a measured coupling is an average, and can be far smaller.", "The remaining notes are on the crystal's structure and ground state.", "r²SCAN+rVV10 puts Cu's and Ag's filled d levels too high, so such a compound's gap is typically 0.6 to 1.1 eV too narrow, and can close."], "caution": "Some of these results are doubtful; see the notes after them.", "structure": {"cell": {"a": 8.306, "b": 10.251, "c": 10.744, "alpha": 105.5, "beta": 102.71, "gamma": 97.89}, "sites": [["Ag", "2i", 0.0843, 0.4188, 0.0813], ["Ag", "2i", 0.223, 0.9606, 0.0517], ["C", "2i", 0.1412, 0.1532, 0.6967], ["C", "2i", 0.1444, 0.2188, 0.8302], ["C", "2i", 0.1639, 0.6205, 0.3844], ["C", "2i", 0.2088, 0.2305, 0.6274], ["C", "2i", 0.2209, 0.7339, 0.2367], ["C", "2i", 0.2249, 0.7413, 0.4917], ["C", "2i", 0.2898, 0.8583, 0.3379], ["C", "2i", 0.2916, 0.8612, 0.4682], ["C", "2i", 0.2808, 0.4304, 0.8293], ["C", "2i", 0.2841, 0.3716, 0.6935], ["C", "2i", 0.3659, 0.4526, 0.6288], ["C", "2i", 0.3656, 0.5706, 0.8977], ["C", "2i", 0.3794, 0.6379, 0.0416], ["C", "2i", 0.4482, 0.6444, 0.8315], ["C", "2i", 0.448, 0.5868, 0.6974], ["O", "2i", 0.1079, 0.3128, 0.2821], ["O", "2i", 0.1256, 0.1638, 0.1022], ["O", "2i", 0.1477, 0.1087, 0.2865], ["O", "2i", 0.2407, 0.87, 0.8035], ["O", "2i", 0.3977, 0.0685, 0.9302], ["O", "2i", 0.483, 0.9401, 0.7713], ["N", "2i", 0.1266, 0.1954, 0.2265], ["N", "2i", 0.1624, 0.6159, 0.2583], ["N", "2i", 0.2072, 0.3517, 0.8947], ["N", "2i", 0.3734, 0.9592, 0.834], ["H", "2i", 0.0841, 0.044, 0.6526], ["H", "2i", 0.0914, 0.1582, 0.8859], ["H", "2i", 0.1142, 0.5236, 0.3981], ["H", "2i", 0.2065, 0.1865, 0.5229], ["H", "2i", 0.2206, 0.7416, 0.5918], ["H", "2i", 0.3384, 0.9494, 0.3142], ["H", "2i", 0.3441, 0.956, 0.5507], ["H", "2i", 0.3619, 0.4054, 0.5246], ["H", "2i", 0.3752, 0.5636, 0.0975], ["H", "2i", 0.492, 0.72, 0.0875], ["H", "2i", 0.5122, 0.6504, 0.6498], ["H", "2i", 0.5167, 0.7492, 0.8854], ["S", "2i", 0.2024, 0.7246, 0.0658]], "relaxed_in": "r²SCAN+rVV10", "starting_structure": "a measured one from the Crystallography Open Database"}, "values": {"sites": {"Ag1": {"Vzz_1e21_V_per_m2": -10.3, "asymmetry": 0.52}, "Ag2": {"Vzz_1e21_V_per_m2": -8.94, "asymmetry": 0.31}, "C1": {"Vzz_1e21_V_per_m2": 2.91, "asymmetry": 0.19}, "C2": {"Vzz_1e21_V_per_m2": 3.51, "asymmetry": 0.58}, "C3": {"Vzz_1e21_V_per_m2": 3.17, "asymmetry": 0.94}, "C4": {"Vzz_1e21_V_per_m2": 4.04, "asymmetry": 0.18}, "C5": {"Vzz_1e21_V_per_m2": -1.98, "asymmetry": 0.23}, "C6": {"Vzz_1e21_V_per_m2": 3.67, "asymmetry": 0.17}, "C7": {"Vzz_1e21_V_per_m2": 3.28, "asymmetry": 0.32}, "C8": {"Vzz_1e21_V_per_m2": 3.93, "asymmetry": 0.06}, "C9": {"Vzz_1e21_V_per_m2": 2.16, "asymmetry": 1.0}, "C10": {"Vzz_1e21_V_per_m2": 2.73, "asymmetry": 0.18}, "C11": {"Vzz_1e21_V_per_m2": 3.03, "asymmetry": 0.32}, "C12": {"Vzz_1e21_V_per_m2": 1.93, "asymmetry": 0.87}, "C13": {"Vzz_1e21_V_per_m2": 3.59, "asymmetry": 0.35}, "C14": {"Vzz_1e21_V_per_m2": 3.62, "asymmetry": 0.09}, "C15": {"Vzz_1e21_V_per_m2": 3.1, "asymmetry": 0.15}, "O1": {"Vzz_1e21_V_per_m2": 21.0, "asymmetry": 0.86, "isotope": "17O", "quadrupole_coupling_size_MHz": 13.0, "highest_NQR_line_MHz": 3.52}, "O2": {"Vzz_1e21_V_per_m2": 21.8, "asymmetry": 0.51, "isotope": "17O", "quadrupole_coupling_size_MHz": 13.5, "highest_NQR_line_MHz": 3.87}, "O3": {"Vzz_1e21_V_per_m2": 21.0, "asymmetry": 0.92, "isotope": "17O", "quadrupole_coupling_size_MHz": 13.0, "highest_NQR_line_MHz": 3.48}, "O4": {"Vzz_1e21_V_per_m2": 21.1, "asymmetry": 0.88, "isotope": "17O", "quadrupole_coupling_size_MHz": 13.0, "highest_NQR_line_MHz": 3.52}, "O5": {"Vzz_1e21_V_per_m2": 21.5, "asymmetry": 0.72, "isotope": "17O", "quadrupole_coupling_size_MHz": 13.3, "highest_NQR_line_MHz": 3.69}, "O6": {"Vzz_1e21_V_per_m2": 21.5, "asymmetry": 0.87, "isotope": "17O", "quadrupole_coupling_size_MHz": 13.3, "highest_NQR_line_MHz": 3.59}, "N1": {"Vzz_1e21_V_per_m2": 0.62, "asymmetry": 0.48, "Vzz_axis": "towards a neighbouring O", "isotope": "14N", "quadrupole_coupling_size_MHz": 0.306, "highest_NQR_line_MHz": 0.266}, "N2": {"Vzz_1e21_V_per_m2": -6.94, "asymmetry": 0.16, "Vzz_axis": "at 57° to its shortest bond (to C)", "isotope": "14N", "quadrupole_coupling_size_MHz": 3.43, "highest_NQR_line_MHz": 2.71}, "N3": {"Vzz_1e21_V_per_m2": -7.29, "asymmetry": 0.07, "Vzz_axis": "at 56° to its shortest bond (to C)", "isotope": "14N", "quadrupole_coupling_size_MHz": 3.6, "highest_NQR_line_MHz": 2.76}, "N4": {"Vzz_1e21_V_per_m2": -0.48, "asymmetry": 0.57, "Vzz_axis": "at 84° to its shortest bond (to O)", "isotope": "14N", "quadrupole_coupling_size_MHz": 0.235, "highest_NQR_line_MHz": 0.209}, "H1": {"Vzz_1e21_V_per_m2": 2.83, "asymmetry": 0.05, "isotope": "2H", "quadrupole_coupling_size_MHz": 0.196, "highest_NQR_line_MHz": 0.149}, "H2": {"Vzz_1e21_V_per_m2": 2.77, "asymmetry": 0.06, "isotope": "2H", "quadrupole_coupling_size_MHz": 0.192, "highest_NQR_line_MHz": 0.147}, "H3": {"Vzz_1e21_V_per_m2": 2.79, "asymmetry": 0.07, "isotope": "2H", "quadrupole_coupling_size_MHz": 0.193, "highest_NQR_line_MHz": 0.148}, "H4": {"Vzz_1e21_V_per_m2": 2.68, "asymmetry": 0.05, "isotope": "2H", "quadrupole_coupling_size_MHz": 0.185, "highest_NQR_line_MHz": 0.142}, "H5": {"Vzz_1e21_V_per_m2": 2.72, "asymmetry": 0.05, "isotope": "2H", "quadrupole_coupling_size_MHz": 0.188, "highest_NQR_line_MHz": 0.143}, "H6": {"Vzz_1e21_V_per_m2": 2.78, "asymmetry": 0.08, "isotope": "2H", "quadrupole_coupling_size_MHz": 0.192, "highest_NQR_line_MHz": 0.148}, "H7": {"Vzz_1e21_V_per_m2": 2.84, "asymmetry": 0.04, "isotope": "2H", "quadrupole_coupling_size_MHz": 0.196, "highest_NQR_line_MHz": 0.149}, "H8": {"Vzz_1e21_V_per_m2": 2.86, "asymmetry": 0.07, "isotope": "2H", "quadrupole_coupling_size_MHz": 0.197, "highest_NQR_line_MHz": 0.151}, "H9": {"Vzz_1e21_V_per_m2": 2.7, "asymmetry": 0.05, "isotope": "2H", "quadrupole_coupling_size_MHz": 0.187, "highest_NQR_line_MHz": 0.142}, "H10": {"Vzz_1e21_V_per_m2": 2.66, "asymmetry": 0.04, "isotope": "2H", "quadrupole_coupling_size_MHz": 0.184, "highest_NQR_line_MHz": 0.14}, "H11": {"Vzz_1e21_V_per_m2": 2.9, "asymmetry": 0.06, "isotope": "2H", "quadrupole_coupling_size_MHz": 0.2, "highest_NQR_line_MHz": 0.153}, "H12": {"Vzz_1e21_V_per_m2": 2.83, "asymmetry": 0.06, "isotope": "2H", "quadrupole_coupling_size_MHz": 0.195, "highest_NQR_line_MHz": 0.149}, "S": {"Vzz_1e21_V_per_m2": -20.1, "asymmetry": 0.6, "isotope": "33S", "quadrupole_coupling_size_MHz": 33.7, "highest_NQR_line_MHz": 17.8}}}, "ground_state": {"method": "r²SCAN+rVV10", "program": "dft", "energy_above_hull_meV_per_atom": 445, "magnetic_order": "none"}, "notes_on_the_results": {"notes": ["By Löwdin's projections, N1's p orbital along the axis of Vzz holds 0.98 electrons, and the two across it 1.07 each on average; N2's p orbital along the axis of Vzz holds 1.56 electrons, and the two across it 1.18 each on average; N3's p orbital along the axis of Vzz holds 1.58 electrons, and the two across it 1.19 each on average. These counts move charge from anions to cations, so they compare only between sites with like neighbours, and to about 0.03 electron. In our tests such counts followed large changes of a gradient, but not always those of about 10%.", "Where the asymmetry is near 1, Vzz's sign and axis say little.", "The remaining notes are on the crystal's structure and ground state.", "Its volume ends 6% smaller than in the measured structure from which it began. The calculation leaves out thermal and zero-point expansion."]}, "run_times": {"this_property": ["r²SCAN+rVV10 single point with electric field gradients (80 atoms, 45 k-points): 44 s on 16 vCPUs (AMD EPYC).", "r²SCAN+rVV10 single point (80 atoms, 45 k-points): 73 s on 16 vCPUs (AMD EPYC).", "Together these used 31 vCPU-minutes."]}}